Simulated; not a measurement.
{"formula": "FeNi", "space_group": "I4_1/amd", "property": "orbital make-up of the electronic states", "method": {"name": "r²SCAN, with Löwdin's projections of the states", "program": "our DFT code", "known_error": "In our tests on 61 crystals, our DFT code and VASP agreed within 0.05 eV on a centre and 1 point on a share nine times in ten, but another choice of orbitals often changes a share by 10 to 60% of itself, and typically moves a centre by 0.1 eV, or by 0.3 for an early metal's d and 0.7 for a metal's p."}, "notes": ["Our DFT code projects the states on free atoms' orbitals, made orthogonal by Löwdin's method, and our own script averages over energy, so counts and shares are approximate.", "A shell's centre is the mean energy of the middle 80% of its filled states, over all its element's atoms, and its marks are the means around their 10% and 90% points. Its count includes its share of the bonds, so a formally empty shell has one too.", "Energies are from the Fermi level, and states are counted down to −12 eV. A shell may have gaps between its marks, so its centre is a mean and needn't be a level. Weight in a distant band can pull a mark far out, and the centre too.", "Densities of states are of both spins, and are converged to about 5%, except beside narrow peaks and in dips. Those at the Fermi level are averaged over about 0.1 eV, so beside a steep edge they take in its tail.", "The rest of the states lies in shells that aren't named, such as most elements' outer s, or in no orbital, as between the atoms. Most metals' empty p shells aren't projected on, so their neighbours' counts and shares take in part of that weight.", "The remaining notes are on the crystal's structure and ground state.", "r²SCAN puts the magnetic metals Cr, Fe and Co too low in energy beside many of their compounds, so one that has been made can seem unstable, most of all where that element is among its competing phases.", "r²SCAN can give a metal moments that are too large, or that the real one lacks, and can choose the wrong order."], "caution": "The crystal's structure or ground state is in some doubt; see the notes after the results.", "values": {"filled_shells": {"Fe 3d": {"electrons_per_atom": 6.7, "centre_eV": -3.29, "lower_mark_eV": -5.3, "upper_mark_eV": -1.2}, "Ni 3d": {"electrons_per_atom": 8.8, "centre_eV": -2.58, "lower_mark_eV": -4.5, "upper_mark_eV": -1.2}}, "states_at_the_fermi_level_per_eV_per_atom": 0.83, "mean_states_per_eV_per_atom_in_ranges_from_the_fermi_level": {"−1.5 to 0 eV": 0.83, "−0.3 to 0 eV": 0.54, "0 to 0.3 eV": 1.01, "0 to 1.5 eV": 0.86}, "shares_at_the_fermi_level_percent": {"Fe 3d": 57, "Ni 3d": 30, "the rest": 13}, "states_at_the_fermi_level_per_eV_per_atom_of_its_element": {"Fe 3d": 0.94, "Ni 3d": 0.5}}, "structure": {"origin_choice": 2, "cell": {"a": 3.508, "c": 7.328}, "sites": [["Fe", "4a", 0, 0.75, 0.125], ["Ni", "4b", 0, 0.25, 0.375]], "relaxed_in": "r²SCAN", "starting_structure": "a calculated one from the Alexandria database"}, "ground_state": {"method": "r²SCAN", "program": "our DFT code", "energy_above_hull_meV_per_atom": 47, "magnetic_order": "ferromagnetic"}, "notes_on_the_results": {"notes": ["Within 1.5 eV of the Fermi level the density of states, per eV and atom and averaged over about 0.1 eV, is highest (2.30) at the lower end of that range. Within 1.5 eV of the Fermi level it is lowest (0.34) at −0.40 eV.", "The remaining notes are on the crystal's structure and ground state.", "The crystal lies 47 meV per atom above another structure of this formula, a measured one (COD 9010017) in space group P4/mmm."]}, "run_times": {"this_property": ["Our DFT code, r²SCAN single point with density of states (4 atoms, 11×11×11 k-mesh, 21×21×21 k-mesh for the density of states, spin-polarised): 15 s on 16 vCPUs (AMD EPYC)."]}}